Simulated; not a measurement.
{"formula": "YZr2Pd9", "space_group": "P4/mmm", "property": "plasma frequency and Fermi velocity", "method": {"name": "r²SCAN", "program": "The DFT code and BoltzTraP2 26.3.1", "known_error": "In our tests on 28 metals, its plasma frequencies missed the measured ones by 13% in the median and were mostly too high, most of all in the magnets Fe and FeSn, at 1.7 and 2.6 times the measured."}, "notes": ["BoltzTraP2 interpolated the bands from 115 irreducible k-points. The sums over the Fermi surface are at 300 K, without spin–orbit coupling. The plasma frequency is Drude's, unscreened. All electrons are taken to have one mean free path λ, which isn't calculated. Correlations that make electrons heavier are left out."], "structure": {"cell": {"a": 4.023, "c": 12.113}, "sites": [["Y", "1a", 0, 0, 0], ["Zr", "2g", 0, 0, 0.3337], ["Pd", "1c", 0.5, 0.5, 0], ["Pd", "2e", 0, 0.5, 0.5], ["Pd", "2h", 0.5, 0.5, 0.3374], ["Pd", "4i", 0, 0.5, 0.1748]], "relaxed_in": "r²SCAN", "starting_structure": "a calculated one from the Alexandria database"}, "values": {"plasma_frequency_eV": 3.57, "rms_fermi_velocity_1e5_m_per_s": 8.57, "resistivity_times_mean_free_path_1e-16_ohm_m2": 34.2, "lowest_plasma_frequency_eV": 3.34, "highest_plasma_frequency_eV": 3.67, "resistivity_times_mean_free_path_along_best_axis_1e-16_ohm_m2": 31.5, "resistivity_times_mean_free_path_along_worst_axis_1e-16_ohm_m2": 41.1}, "ground_state": {"method": "r²SCAN", "program": "dft", "energy_above_hull_meV_per_atom": 0, "magnetic_order": "none"}, "notes_on_the_results": {"notes": ["The plasma frequency is 3.67 eV in the ab plane and 3.34 along c, with a root mean square of 3.57. On their own k-mesh, these sums have 0.11 states per eV and atom at the Fermi level.", "The resistivity times λ is 31.5 × 10⁻¹⁶ Ω m² in the ab plane and 41.1 along c, with a harmonic mean of 34.2."]}, "run_times": {"this_property": ["r²SCAN single point with band energies (12 atoms, 256 k-points, bands at 50 k-points): 35 s on 4 vCPUs (Intel Xeon).", "r²SCAN single point with band energies, 2 runs (12 atoms, 256 k-points): 19 s (bands at 115 k-points) and 73 s (bands at 320 k-points) on 16 vCPUs (Intel Xeon).", "BoltzTraP2, band interpolation and Boltzmann transport, 2 runs (12 atoms, 4 bands): 9 s (115 irreducible k-points) and 11 s (50 irreducible k-points) on 4 vCPUs (Intel Xeon).", "Together these used 28 vCPU-minutes."]}}